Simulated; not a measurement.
{"formula": "TlTeF5", "space_group": "Pnma", "property": "infrared spectrum", "method": {"name": "r²SCAN+rVV10, from the harmonic vibrations at Γ and the Born charges, with the response to a field in r²SCAN", "program": "dft", "known_error": "In our tests of r²SCAN on 200 measured infrared and Raman lines of 41 crystals, half of the frequencies were within 1.6% and nine in ten within 7%, soft ones worst, but no intensity was compared with a measurement."}, "notes": ["By symmetry, the optical modes are 12Ag + 9B1g + 12B2g + 9B3g, seen in Raman spectra alone; 11B1u + 8B2u + 11B3u, seen in infrared spectra alone; and 9Au, seen in neither.", "Only a few kinds of bond are examined in naming a mode's motion, so it may also stretch others.", "The lines are at their harmonic, transverse frequencies. Stability away from Γ wasn't calculated. Intensities are areas, averaged over directions and for a mole of the formula as it's written. A relative one has the largest as 100, and is null where symmetry forbids the line. Brackets give the direction of the field that is absorbed. Only the main shares of the kinetic energy are given.", "The values leave out spin–orbit coupling.", "The remaining notes are on the crystal's structure and ground state.", "Without spin–orbit coupling, the gap in r²SCAN+rVV10 of a halide of Tl or Pb is typically about 10% too narrow.", "With spin–orbit coupling a gap in r²SCAN+rVV10 is usually too narrow, so it needn't be nearer the real one than the gap without."], "values": {"infrared_active_lines": 30, "strongest_line_cm-1": 417, "its_intensity_km_per_mol": 464, "total_intensity_km_per_mol": 2024, "highest_polar_longitudinal_frequency_cm-1": 598, "lines": [{"frequency_cm-1": 21, "symmetry": "Ag", "relative_intensity": null, "raman_active": true, "kinetic_energy": "Tl 46%, Te 31%, F 23%"}, {"frequency_cm-1": 24, "symmetry": "B3g", "relative_intensity": null, "raman_active": true, "kinetic_energy": "Te 37%, Tl 36%, F 27%", "motion": "shifts TeF₅ groups"}, {"frequency_cm-1": 27, "symmetry": "B3u (∥ a)", "relative_intensity": 0, "raman_active": false, "kinetic_energy": "Tl 81%"}, {"frequency_cm-1": 28, "symmetry": "Au", "relative_intensity": null, "raman_active": false, "kinetic_energy": "Tl 75%"}, {"frequency_cm-1": 34, "symmetry": "B2g", "relative_intensity": null, "raman_active": true, "kinetic_energy": "Tl 86%"}, {"frequency_cm-1": 37, "symmetry": "B1u (∥ c)", "relative_intensity": 0, "raman_active": false, "kinetic_energy": "Tl 62%, Te 21%, F 17%"}, {"frequency_cm-1": 37, "symmetry": "B1g", "relative_intensity": null, "raman_active": true, "kinetic_energy": "F 57%, Tl 36%"}, {"frequency_cm-1": 44, "symmetry": "Ag", "relative_intensity": null, "raman_active": true, "kinetic_energy": "Tl 81%"}, {"frequency_cm-1": 47, "symmetry": "B2g", "relative_intensity": null, "raman_active": true, "kinetic_energy": "Tl 89%"}, {"frequency_cm-1": 51, "symmetry": "B1g", "relative_intensity": null, "raman_active": true, "kinetic_energy": "F 53%, Tl 39%"}, {"frequency_cm-1": 51, "symmetry": "Au", "relative_intensity": null, "raman_active": false, "kinetic_energy": "F 97%", "motion": "turns TeF₅ groups"}, {"frequency_cm-1": 52, "symmetry": "B1u (∥ c)", "relative_intensity": 5, "raman_active": false, "kinetic_energy": "Tl 52%, Te 29%, F 19%"}, {"frequency_cm-1": 56, "symmetry": "Ag", "relative_intensity": null, "raman_active": true, "kinetic_energy": "Tl 69%, Te 18%"}, {"frequency_cm-1": 59, "symmetry": "B2u (∥ b)", "relative_intensity": 12, "raman_active": false, "kinetic_energy": "Tl 51%, F 28%, Te 21%"}, {"frequency_cm-1": 64, "symmetry": "B3u (∥ a)", "relative_intensity": 4, "raman_active": false, "kinetic_energy": "F 39%, Te 32%, Tl 29%", "motion": "shifts TeF₅ groups"}, {"frequency_cm-1": 65, "symmetry": "B3g", "relative_intensity": null, "raman_active": true, "kinetic_energy": "F 92%", "motion": "turns TeF₅ groups"}, {"frequency_cm-1": 67, "symmetry": "B2g", "relative_intensity": null, "raman_active": true, "kinetic_energy": "Te 60%, F 35%", "motion": "shifts TeF₅ groups"}, {"frequency_cm-1": 67, "symmetry": "B3g", "relative_intensity": null, "raman_active": true, "kinetic_energy": "Tl 60%, F 27%"}, {"frequency_cm-1": 70, "symmetry": "Au", "relative_intensity": null, "raman_active": false, "kinetic_energy": "F 57%, Te 23%, Tl 20%", "motion": "shifts TeF₅ groups"}, {"frequency_cm-1": 71, "symmetry": "B2g", "relative_intensity": null, "raman_active": true, "kinetic_energy": "Te 43%, F 38%, Tl 19%", "motion": "shifts TeF₅ groups"}, {"frequency_cm-1": 72, "symmetry": "B2u (∥ b)", "relative_intensity": 0, "raman_active": false, "kinetic_energy": "F 96%", "motion": "turns TeF₅ groups"}, {"frequency_cm-1": 76, "symmetry": "B1g", "relative_intensity": null, "raman_active": true, "kinetic_energy": "F 67%, Te 17%, Tl 16%"}, {"frequency_cm-1": 76, "symmetry": "Ag", "relative_intensity": null, "raman_active": true, "kinetic_energy": "F 53%, Te 43%", "motion": "shifts TeF₅ groups"}, {"frequency_cm-1": 79, "symmetry": "B3u (∥ a)", "relative_intensity": 4, "raman_active": false, "kinetic_energy": "Tl 39%, Te 33%, F 28%", "motion": "shifts TeF₅ groups"}, {"frequency_cm-1": 88, "symmetry": "B1g", "relative_intensity": null, "raman_active": true, "kinetic_energy": "F 69%, Te 22%", "motion": "turns TeF₅ groups"}, {"frequency_cm-1": 93, "symmetry": "Au", "relative_intensity": null, "raman_active": false, "kinetic_energy": "F 80%, Te 18%", "motion": "turns TeF₅ groups"}, {"frequency_cm-1": 95, "symmetry": "B1u (∥ c)", "relative_intensity": 2, "raman_active": false, "kinetic_energy": "F 68%, Te 16%, Tl 16%", "motion": "turns TeF₅ groups"}, {"frequency_cm-1": 96, "symmetry": "Ag", "relative_intensity": null, "raman_active": true, "kinetic_energy": "F 79%, Te 20%"}, {"frequency_cm-1": 104, "symmetry": "B1u (∥ c)", "relative_intensity": 1, "raman_active": false, "kinetic_energy": "F 48%, Te 30%, Tl 21%"}, {"frequency_cm-1": 105, "symmetry": "B2g", "relative_intensity": null, "raman_active": true, "kinetic_energy": "F 88%", "motion": "turns TeF₅ groups"}, {"frequency_cm-1": 105, "symmetry": "B3g", "relative_intensity": null, "raman_active": true, "kinetic_energy": "F 96%", "motion": "turns TeF₅ groups"}, {"frequency_cm-1": 107, "symmetry": "B2u (∥ b)", "relative_intensity": 0, "raman_active": false, "kinetic_energy": "F 95%", "motion": "turns TeF₅ groups"}, {"frequency_cm-1": 111, "symmetry": "B3u (∥ a)", "relative_intensity": 0, "raman_active": false, "kinetic_energy": "F 79%, Te 18%", "motion": "turns TeF₅ groups"}, {"frequency_cm-1": 153, "symmetry": "B3u (∥ a)", "relative_intensity": 2, "raman_active": false, "kinetic_energy": "F 97%", "motion": "bends TeF₅ groups"}, {"frequency_cm-1": 155, "symmetry": "B2g", "relative_intensity": null, "raman_active": true, "kinetic_energy": "F 97%", "motion": "bends TeF₅ groups"}, {"frequency_cm-1": 157, "symmetry": "B1u (∥ c)", "relative_intensity": 2, "raman_active": false, "kinetic_energy": "F 93%", "motion": "bends TeF₅ groups"}, {"frequency_cm-1": 158, "symmetry": "Ag", "relative_intensity": null, "raman_active": true, "kinetic_energy": "F 92%", "motion": "bends TeF₅ groups"}, {"frequency_cm-1": 172, "symmetry": "Au", "relative_intensity": null, "raman_active": false, "kinetic_energy": "F 90%", "motion": "bends TeF₅ groups"}, {"frequency_cm-1": 173, "symmetry": "B1g", "relative_intensity": null, "raman_active": true, "kinetic_energy": "F 92%", "motion": "bends TeF₅ groups"}, {"frequency_cm-1": 176, "symmetry": "B2u (∥ b)", "relative_intensity": 2, "raman_active": false, "kinetic_energy": "F 93%", "motion": "bends TeF₅ groups"}, {"frequency_cm-1": 179, "symmetry": "B3g", "relative_intensity": null, "raman_active": true, "kinetic_energy": "F 94%", "motion": "bends TeF₅ groups"}, {"frequency_cm-1": 221, "symmetry": "Ag", "relative_intensity": null, "raman_active": true, "kinetic_energy": "F 99%", "motion": "bends TeF₅ groups"}, {"frequency_cm-1": 223, "symmetry": "B2u (∥ b)", "relative_intensity": 2, "raman_active": false, "kinetic_energy": "F 99%", "motion": "bends TeF₅ groups"}, {"frequency_cm-1": 223, "symmetry": "Au", "relative_intensity": null, "raman_active": false, "kinetic_energy": "F 100%", "motion": "bends TeF₅ groups"}, {"frequency_cm-1": 225, "symmetry": "B3g", "relative_intensity": null, "raman_active": true, "kinetic_energy": "F 99%", "motion": "bends TeF₅ groups"}, {"frequency_cm-1": 226, "symmetry": "B1g", "relative_intensity": null, "raman_active": true, "kinetic_energy": "F 100%", "motion": "bends TeF₅ groups"}, {"frequency_cm-1": 235, "symmetry": "B1u (∥ c)", "relative_intensity": 0, "raman_active": false, "kinetic_energy": "F 100%", "motion": "bends TeF₅ groups"}, {"frequency_cm-1": 235, "symmetry": "B2g", "relative_intensity": null, "raman_active": true, "kinetic_energy": "F 100%", "motion": "bends TeF₅ groups"}, {"frequency_cm-1": 248, "symmetry": "B3u (∥ a)", "relative_intensity": 0, "raman_active": false, "kinetic_energy": "F 100%", "motion": "bends TeF₅ groups"}, {"frequency_cm-1": 269, "symmetry": "B3u (∥ a)", "relative_intensity": 22, "raman_active": false, "kinetic_energy": "F 68%, Te 32%", "motion": "bends TeF₅ groups"}, {"frequency_cm-1": 274, "symmetry": "Ag", "relative_intensity": null, "raman_active": true, "kinetic_energy": "F 75%, Te 25%", "motion": "bends TeF₅ groups"}, {"frequency_cm-1": 276, "symmetry": "B1u (∥ c)", "relative_intensity": 30, "raman_active": false, "kinetic_energy": "F 75%, Te 25%", "motion": "bends TeF₅ groups"}, {"frequency_cm-1": 283, "symmetry": "B2g", "relative_intensity": null, "raman_active": true, "kinetic_energy": "F 72%, Te 28%", "motion": "bends TeF₅ groups"}, {"frequency_cm-1": 331, "symmetry": "B3g", "relative_intensity": null, "raman_active": true, "kinetic_energy": "F 83%, Te 17%", "motion": "bends TeF₅ groups"}, {"frequency_cm-1": 332, "symmetry": "B2u (∥ b)", "relative_intensity": 43, "raman_active": false, "kinetic_energy": "F 84%, Te 16%", "motion": "bends TeF₅ groups"}, {"frequency_cm-1": 333, "symmetry": "B3u (∥ a)", "relative_intensity": 12, "raman_active": false, "kinetic_energy": "F 87%", "motion": "bends TeF₅ groups"}, {"frequency_cm-1": 335, "symmetry": "B1g", "relative_intensity": null, "raman_active": true, "kinetic_energy": "F 83%, Te 17%", "motion": "bends TeF₅ groups"}, {"frequency_cm-1": 336, "symmetry": "Au", "relative_intensity": null, "raman_active": false, "kinetic_energy": "F 84%, Te 16%", "motion": "bends TeF₅ groups"}, {"frequency_cm-1": 337, "symmetry": "Ag", "relative_intensity": null, "raman_active": true, "kinetic_energy": "F 91%", "motion": "bends TeF₅ groups"}, {"frequency_cm-1": 337, "symmetry": "B2g", "relative_intensity": null, "raman_active": true, "kinetic_energy": "F 93%", "motion": "bends TeF₅ groups"}, {"frequency_cm-1": 344, "symmetry": "B1u (∥ c)", "relative_intensity": 2, "raman_active": false, "kinetic_energy": "F 91%", "motion": "bends TeF₅ groups"}, {"frequency_cm-1": 413, "symmetry": "B3g", "relative_intensity": null, "raman_active": true, "kinetic_energy": "F 86%", "motion": "stretches Te–F antisymmetrically"}, {"frequency_cm-1": 417, "symmetry": "B2u (∥ b)", "relative_intensity": 100, "raman_active": false, "kinetic_energy": "F 86%", "motion": "stretches Te–F antisymmetrically"}, {"frequency_cm-1": 423, "symmetry": "B1g", "relative_intensity": null, "raman_active": true, "kinetic_energy": "F 92%", "motion": "stretches Te–F antisymmetrically"}, {"frequency_cm-1": 426, "symmetry": "Au", "relative_intensity": null, "raman_active": false, "kinetic_energy": "F 92%", "motion": "stretches Te–F antisymmetrically"}, {"frequency_cm-1": 427, "symmetry": "B3u (∥ a)", "relative_intensity": 52, "raman_active": false, "kinetic_energy": "F 84%, Te 16%", "motion": "stretches Te–F antisymmetrically"}, {"frequency_cm-1": 452, "symmetry": "Ag", "relative_intensity": null, "raman_active": true, "kinetic_energy": "F 91%", "motion": "stretches Te–F antisymmetrically"}, {"frequency_cm-1": 455, "symmetry": "B2g", "relative_intensity": null, "raman_active": true, "kinetic_energy": "F 90%", "motion": "stretches Te–F antisymmetrically"}, {"frequency_cm-1": 460, "symmetry": "B2u (∥ b)", "relative_intensity": 26, "raman_active": false, "kinetic_energy": "F 96%", "motion": "stretches Te–F antisymmetrically"}, {"frequency_cm-1": 460, "symmetry": "B3g", "relative_intensity": null, "raman_active": true, "kinetic_energy": "F 96%", "motion": "stretches Te–F antisymmetrically"}, {"frequency_cm-1": 461, "symmetry": "B1u (∥ c)", "relative_intensity": 54, "raman_active": false, "kinetic_energy": "F 88%", "motion": "stretches Te–F antisymmetrically"}, {"frequency_cm-1": 472, "symmetry": "Ag", "relative_intensity": null, "raman_active": true, "kinetic_energy": "F 90%", "motion": "stretches Te–F"}, {"frequency_cm-1": 476, "symmetry": "B1u (∥ c)", "relative_intensity": 26, "raman_active": false, "kinetic_energy": "F 92%", "motion": "stretches Te–F"}, {"frequency_cm-1": 489, "symmetry": "B1g", "relative_intensity": null, "raman_active": true, "kinetic_energy": "F 87%", "motion": "stretches Te–F antisymmetrically"}, {"frequency_cm-1": 489, "symmetry": "Au", "relative_intensity": null, "raman_active": false, "kinetic_energy": "F 87%", "motion": "stretches Te–F antisymmetrically"}, {"frequency_cm-1": 497, "symmetry": "B3u (∥ a)", "relative_intensity": 13, "raman_active": false, "kinetic_energy": "F 97%", "motion": "stretches Te–F antisymmetrically"}, {"frequency_cm-1": 511, "symmetry": "B2g", "relative_intensity": null, "raman_active": true, "kinetic_energy": "F 88%", "motion": "stretches Te–F antisymmetrically"}, {"frequency_cm-1": 583, "symmetry": "B3u (∥ a)", "relative_intensity": 13, "raman_active": false, "kinetic_energy": "F 89%", "motion": "stretches Te–F"}, {"frequency_cm-1": 585, "symmetry": "Ag", "relative_intensity": null, "raman_active": true, "kinetic_energy": "F 86%", "motion": "stretches Te–F"}, {"frequency_cm-1": 588, "symmetry": "B1u (∥ c)", "relative_intensity": 6, "raman_active": false, "kinetic_energy": "F 86%", "motion": "stretches Te–F"}, {"frequency_cm-1": 596, "symmetry": "B2g", "relative_intensity": null, "raman_active": true, "kinetic_energy": "F 87%", "motion": "stretches Te–F"}]}, "structure": {"cell": {"a": 16.563, "b": 6.104, "c": 4.615}, "sites": [["Tl", "4c", 0.0596, 0.25, 0.1858], ["Te", "4c", 0.3336, 0.25, 0.0358], ["F", "4c", 0.4262, 0.25, 0.7856], ["F", "8d", 0.0965, 0.5147, 0.7086], ["F", "8d", 0.1991, 0.5294, 0.2464]], "relaxed_in": "r²SCAN+rVV10", "starting_structure": "a measured one from the Crystallography Open Database"}, "ground_state": {"method": "r²SCAN+rVV10", "program": "dft", "energy_above_hull_meV_per_atom": 0, "magnetic_order": "none"}, "notes_on_the_results": {"notes": ["The Born charges, as means over directions and each element's atoms, are 1.77 for Tl, 4.39 for Te and −1.23 for F. A line's dipole needn't follow from the mean Born charges, since their principal values run from −2.32 to −0.57 for F.", "The remaining notes are on the crystal's structure and ground state.", "Its volume ends 7% smaller than in the measured structure from which it began. The calculation leaves out thermal and zero-point expansion."]}, "run_times": {"this_property": ["r²SCAN+rVV10 finite-difference Γ-point phonons with their ground state (28 atoms, 24 k-points): 2.5 min on 16 vCPUs (AMD EPYC).", "r²SCAN DFPT permittivity and Born charges with their ground state (28 atoms, 24 k-points, further k-points of its own for the field's response): 26 s on 16 vCPUs (AMD EPYC).", "Together these used 46 vCPU-minutes."]}}